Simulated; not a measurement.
{"formula": "FeCoIrGa", "space_group": "F-43m", "property": "magnetocrystalline anisotropy and orbital moments", "method": {"name": "r²SCAN with spin–orbit coupling, by second variation with a local stand-in for r²SCAN's exchange–correlation kernel in the spins' response", "program": "dft", "known_error": "We haven't tested its orbital moments against measurements."}, "notes": ["Orbital moments are means over a site's atoms, within atomic spheres, in second variation, and positive where parallel to the atom's spin.", "The finest k-mesh has 729 points, with 42 empty bands and a smearing of 0.1 eV.", "The remaining notes are on the crystal's structure and ground state.", "r²SCAN can give a metal moments that are too large, or that the real one lacks, and can choose the wrong order."], "structure": {"cell": {"a": 5.894}, "sites": [["Fe", "4a", 0, 0, 0], ["Co", "4c", 0.25, 0.25, 0.25], ["Ir", "4d", 0.75, 0.75, 0.75], ["Ga", "4b", 0.5, 0.5, 0.5]], "relaxed_in": "r²SCAN", "starting_structure": "a calculated one from the Open Quantum Materials Database"}, "values": {"anisotropy_constant_MJ_per_m3": null, "spin_magnetisation_T": 1.14, "orbital_moments_μB": {"spins along a": {"Fe": 0.071, "Co": 0.019, "Ir": 0.019}}}, "ground_state": {"method": "r²SCAN", "program": "dft", "energy_above_hull_meV_per_atom": 0, "magnetic_order": "ferromagnetic"}, "notes_on_the_results": {"notes": ["Spin–orbit coupling is added to the collinear state by second variation. In r²SCAN the spin moments within atomic spheres are Fe 3.20, Co 1.65, Ir 0.41, Ga −0.03 μB.", "The crystal and its order are cubic, so to second order in the coupling no direction is favoured. The fourth-order constant that is left isn't calculated. In a metal it is usually some hundredths of a MJ/m³, but can be much more where an atom has a large orbital moment."]}, "run_times": {"this_property": ["r²SCAN single point with force-theorem magnetic anisotropy (4 atoms, 9×9×9 k-mesh, spin-polarised): 34 s on 4 vCPUs (AMD EPYC)."]}}